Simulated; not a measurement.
{"formula": "C20H14Cl2N2", "space_group": "P-1", "property": "electric field gradients and quadrupole couplings", "method": {"name": "r²SCAN+rVV10", "program": "dft", "known_error": "In our tests on 74 crystals, 83 quadrupole couplings of various elements lay typically 10% from the measured ones, and within 25% four times in five, though small ones can be far off."}, "notes": ["The gradients are for atoms at rest. Vzz is the tensor's principal value of largest size. A coupling is the size of eQVzz/h, for the isotope's tabulated quadrupole moment Q (Stone, IAEA, INDC(NDS)-0833, 2021). A site's number counts its element's sites in the structure's order.", "Our tests had no ²H, and no ¹⁴N in a molecule. Where water or a CH₃, NH₃ or NH₄ group turns, a measured coupling is an average, and can be far smaller.", "The remaining notes are on the crystal's structure and ground state.", "In a crystal of molecules, the gap in r²SCAN+rVV10 was typically 35 to 45% narrower than by G₀W₀ in our tests."], "caution": "Some of these results are doubtful; see the notes after them.", "structure": {"cell": {"a": 8.829, "b": 9.599, "c": 10.593, "alpha": 91.15, "beta": 97.53, "gamma": 116.18}, "sites": [["C", "2i", 0.0156, 0.1779, 0.3207], ["C", "2i", 0.078, 0.8805, 0.159], ["C", "2i", 0.0745, 1.0027, 0.2293], ["C", "2i", 0.079, 0.7369, 0.6466], ["C", "2i", 0.1142, 0.6374, 0.7268], ["C", "2i", 0.1252, 0.7464, 0.5247], ["C", "2i", 0.1931, 0.5505, 0.688], ["C", "2i", 0.2073, 0.0971, 0.3279], ["C", "2i", 0.2232, 0.8579, 0.1881], ["C", "2i", 0.203, 0.6595, 0.4844], ["C", "2i", 0.2091, 0.0094, 0.8573], ["C", "2i", 0.2362, 0.5614, 0.5658], ["C", "2i", 0.3249, 0.2033, 0.694], ["C", "2i", 0.3317, 0.1653, 0.8203], ["C", "2i", 0.3522, 0.0728, 0.3555], ["C", "2i", 0.3581, 0.953, 0.2841], ["C", "2i", 0.4185, 0.5843, 0.1212], ["C", "2i", 0.426, 0.5502, 0.2481], ["C", "2i", 0.4461, 0.3428, 0.6597], ["C", "2i", 0.4622, 0.2739, 0.9112], ["H", "2i", 0.0263, 0.1932, 0.9151], ["H", "2i", 0.0956, 0.821, 0.4609], ["H", "2i", 0.2163, 0.4724, 0.7512], ["H", "2i", 0.1873, 0.0197, 0.9554], ["H", "2i", 0.2328, 0.7648, 0.1356], ["H", "2i", 0.2246, 0.1224, 0.6209], ["H", "2i", 0.2352, 0.6666, 0.3888], ["H", "2i", 0.2646, 0.9277, 0.8554], ["H", "2i", 0.2906, 0.4886, 0.5332], ["H", "2i", 0.3202, 0.5029, 0.0475], ["H", "2i", 0.3326, 0.4404, 0.2746], ["H", "2i", 0.4562, 0.1446, 0.4302], ["H", "2i", 0.4383, 0.3659, 0.56], ["H", "2i", 0.4686, 0.9307, 0.3038], ["N", "2i", 0.0456, 0.9417, 0.7744], ["N", "2i", 0.1661, 0.2044, 0.3838], ["Cl", "2i", 0.0476, 0.6115, 0.8759], ["Cl", "2i", 0.4786, 0.2305, 0.0696]], "relaxed_in": "r²SCAN+rVV10", "starting_structure": "a measured one from the Crystallography Open Database"}, "values": {"sites": {"C1": {"Vzz_1e21_V_per_m2": -2.08, "asymmetry": 0.12}, "C2": {"Vzz_1e21_V_per_m2": 2.01, "asymmetry": 0.38}, "C3": {"Vzz_1e21_V_per_m2": -2.65, "asymmetry": 0.13}, "C4": {"Vzz_1e21_V_per_m2": 1.44, "asymmetry": 0.9}, "C5": {"Vzz_1e21_V_per_m2": -3.43, "asymmetry": 0.85}, "C6": {"Vzz_1e21_V_per_m2": 3.03, "asymmetry": 0.27}, "C7": {"Vzz_1e21_V_per_m2": 2.51, "asymmetry": 0.33}, "C8": {"Vzz_1e21_V_per_m2": -2.07, "asymmetry": 0.58}, "C9": {"Vzz_1e21_V_per_m2": 2.68, "asymmetry": 0.04}, "C10": {"Vzz_1e21_V_per_m2": 3.01, "asymmetry": 0.05}, "C11": {"Vzz_1e21_V_per_m2": 3.25, "asymmetry": 0.37}, "C12": {"Vzz_1e21_V_per_m2": 3.29, "asymmetry": 0.11}, "C13": {"Vzz_1e21_V_per_m2": 2.82, "asymmetry": 0.18}, "C14": {"Vzz_1e21_V_per_m2": 2.08, "asymmetry": 0.5}, "C15": {"Vzz_1e21_V_per_m2": 2.68, "asymmetry": 0.19}, "C16": {"Vzz_1e21_V_per_m2": 2.59, "asymmetry": 0.08}, "C17": {"Vzz_1e21_V_per_m2": 2.54, "asymmetry": 0.31}, "C18": {"Vzz_1e21_V_per_m2": 3.13, "asymmetry": 0.09}, "C19": {"Vzz_1e21_V_per_m2": 2.98, "asymmetry": 0.07}, "C20": {"Vzz_1e21_V_per_m2": -3.35, "asymmetry": 0.78}, "H1": {"Vzz_1e21_V_per_m2": 2.89, "asymmetry": 0.07, "isotope": "2H", "quadrupole_coupling_size_MHz": 0.2, "highest_NQR_line_MHz": 0.154}, "H2": {"Vzz_1e21_V_per_m2": 2.85, "asymmetry": 0.07, "isotope": "2H", "quadrupole_coupling_size_MHz": 0.197, "highest_NQR_line_MHz": 0.151}, "H3": {"Vzz_1e21_V_per_m2": 2.89, "asymmetry": 0.07, "isotope": "2H", "quadrupole_coupling_size_MHz": 0.199, "highest_NQR_line_MHz": 0.153}, "H4": {"Vzz_1e21_V_per_m2": 2.64, "asymmetry": 0.07, "isotope": "2H", "quadrupole_coupling_size_MHz": 0.182, "highest_NQR_line_MHz": 0.14}, "H5": {"Vzz_1e21_V_per_m2": 2.88, "asymmetry": 0.07, "isotope": "2H", "quadrupole_coupling_size_MHz": 0.199, "highest_NQR_line_MHz": 0.153}, "H6": {"Vzz_1e21_V_per_m2": 2.85, "asymmetry": 0.06, "isotope": "2H", "quadrupole_coupling_size_MHz": 0.197, "highest_NQR_line_MHz": 0.151}, "H7": {"Vzz_1e21_V_per_m2": 2.88, "asymmetry": 0.06, "isotope": "2H", "quadrupole_coupling_size_MHz": 0.199, "highest_NQR_line_MHz": 0.152}, "H8": {"Vzz_1e21_V_per_m2": 2.66, "asymmetry": 0.08, "isotope": "2H", "quadrupole_coupling_size_MHz": 0.183, "highest_NQR_line_MHz": 0.141}, "H9": {"Vzz_1e21_V_per_m2": 2.88, "asymmetry": 0.06, "isotope": "2H", "quadrupole_coupling_size_MHz": 0.199, "highest_NQR_line_MHz": 0.152}, "H10": {"Vzz_1e21_V_per_m2": 2.91, "asymmetry": 0.07, "isotope": "2H", "quadrupole_coupling_size_MHz": 0.201, "highest_NQR_line_MHz": 0.154}, "H11": {"Vzz_1e21_V_per_m2": 2.8, "asymmetry": 0.06, "isotope": "2H", "quadrupole_coupling_size_MHz": 0.193, "highest_NQR_line_MHz": 0.148}, "H12": {"Vzz_1e21_V_per_m2": 2.88, "asymmetry": 0.06, "isotope": "2H", "quadrupole_coupling_size_MHz": 0.199, "highest_NQR_line_MHz": 0.152}, "H13": {"Vzz_1e21_V_per_m2": 2.87, "asymmetry": 0.04, "isotope": "2H", "quadrupole_coupling_size_MHz": 0.198, "highest_NQR_line_MHz": 0.151}, "H14": {"Vzz_1e21_V_per_m2": 2.89, "asymmetry": 0.07, "isotope": "2H", "quadrupole_coupling_size_MHz": 0.2, "highest_NQR_line_MHz": 0.153}, "N1": {"Vzz_1e21_V_per_m2": -6.9, "asymmetry": 0.09, "isotope": "14N", "quadrupole_coupling_size_MHz": 3.41, "highest_NQR_line_MHz": 2.64}, "N2": {"Vzz_1e21_V_per_m2": -7.37, "asymmetry": 0.23, "isotope": "14N", "quadrupole_coupling_size_MHz": 3.64, "highest_NQR_line_MHz": 2.94}, "Cl1": {"Vzz_1e21_V_per_m2": 34.6, "asymmetry": 0.1, "Vzz_axis": "towards a neighbouring C", "isotope": "35Cl", "quadrupole_coupling_size_MHz": 68.3, "highest_NQR_line_MHz": 34.2}, "Cl2": {"Vzz_1e21_V_per_m2": 34.9, "asymmetry": 0.16, "Vzz_axis": "towards a neighbouring C", "isotope": "35Cl", "quadrupole_coupling_size_MHz": 68.9, "highest_NQR_line_MHz": 34.6}}}, "ground_state": {"method": "r²SCAN+rVV10", "program": "dft", "energy_above_hull_meV_per_atom": 263, "magnetic_order": "none"}, "notes_on_the_results": {"notes": ["By Löwdin's projections, Cl1's p orbital along the axis of Vzz holds 1.28 electrons, and the two across it 1.94 each on average; Cl2's p orbital along the axis of Vzz holds 1.27 electrons, and the two across it 1.93 each on average. These counts move charge from anions to cations, so they compare only between sites with like neighbours, and to about 0.03 electron. In our tests such counts followed large changes of a gradient, but not always those of about 10%.", "Where the asymmetry is near 1, Vzz's sign and axis say little.", "The remaining notes are on the crystal's structure and ground state.", "Its volume ends 7% smaller than in the measured structure from which it began. The calculation leaves out thermal and zero-point expansion."]}, "run_times": {"this_property": ["r²SCAN+rVV10 single point with electric field gradients (76 atoms, 60 k-points): 46 s on 16 vCPUs (Intel Xeon).", "r²SCAN+rVV10 single point (76 atoms, 60 k-points): 63 s on 16 vCPUs (Intel Xeon).", "Together these used 29 vCPU-minutes."]}}